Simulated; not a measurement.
{"formula": "V6PdSn", "space_group": "Pm-3", "property": "relaxed structure and formation energy", "method": {"name": "r²SCAN", "program": "dft", "known_error": "On magnetic metals in our tests, it missed measured formation enthalpies by 0.08 eV per atom and volumes by 2% on average. Its competing phases and elements may have used any of our builds. Put on one zero, their energies agreed within 0.13 meV per atom in nine of ten, but about one magnetic run in fifty ended in another state."}, "notes": ["A learned potential took the relaxation's first steps, and DFT finished it. No distortion of lower symmetry was looked for, except any that an order of spins or orbitals brings, so the crystal may be unstable against one.", "The values with spin–orbit coupling rest on a further run, with no atom moved and the spins started along c. All the others leave it out.", "The hull is built from a list of measured and predicted phases of these elements, in the same method. Most of those were relaxed by a learned potential and then loosely by DFT, which in a few left the potential's cell as it was.", "In our tests the cohesive energies of 22 transition metals missed by 0.4 eV per atom on average, and a compound carries its elements' errors in proportion.", "The states at the Fermi level are averaged over about 0.1 eV.", "The formation energy is relative to bcc V, fcc Pd (ferromagnetic in r²SCAN, unlike the real metal; the moments lower that metal by about 10 meV per Pd atom) and grey Sn.", "Our list of phases has no other structure of this formula, so none was compared.", "r²SCAN puts grey tin, the reference for Sn, about 0.1 eV per atom too far below white tin, the metal (against the real difference in Mehl et al., arXiv:2010.07168). So a metal's formation energy can be about 0.1 eV too high for each Sn atom, as our fit to measured intermetallics also finds, with a wide scatter. That changes its energy above the hull only where elemental Sn is a competing phase.", "r²SCAN can give a metal moments that are too large, or that the real one lacks, and can choose the wrong order."], "caution": "Some of these results are doubtful; see the notes after them.", "structure": {"cell": {"a": 4.907}, "sites": [["V", "6f", 0.2428, 0, 0.5], ["Pd", "1a", 0, 0, 0], ["Sn", "1b", 0.5, 0.5, 0.5]], "relaxed_in": "r²SCAN", "before_relaxation": {"source": "a calculated one from the Open Quantum Materials Database", "space_group": "Pm-3", "cell": {"a": 4.863}, "sites": [["V", "6f", 0.2383, 0, 0.5], ["Pd", "1a", 0, 0, 0], ["Sn", "1b", 0.5, 0.5, 0.5]]}}, "values": {"formation_energy_eV_per_atom": -0.101, "energy_above_hull_meV_per_atom": 57, "cohesive_energy_eV_per_atom": 4.53, "band_gap_eV": 0.0, "states_at_fermi_level_per_eV_per_atom": 1.16, "unenhanced_sommerfeld_coefficient_mJ_per_K2_per_mol_of_atoms": 2.73, "density_g_per_cm3": 7.46, "volume_Å3_per_atom": 14.77, "magnetic_order": "antiferromagnetic", "kind_of_order_is_decided_in_this_method": true, "net_moment_μB_per_formula_unit": 0.0, "formation_energy_with_spin_orbit_eV_per_atom": -0.102, "band_gap_with_spin_orbit_eV": 0.0, "states_at_fermi_level_with_spin_orbit_per_eV_per_atom": 1.16, "dimensions_of_bonding": 3, "is_polar": false, "nearest_neighbours_Å": {"V–V": 2.38, "V–Pd": 2.73, "V–Sn": 2.76}, "neighbours": {"V": "10 V (1 at 2.38, 1 at 2.52 and 8 at 3.01 Å), 2 Pd at 2.73 Å and 2 Sn at 2.76 Å", "Pd": "12 V at 2.73 Å [distorted icosahedron]", "Sn": "12 V at 2.76 Å [icosahedron]"}, "lowest_mixture_of_other_formulas": [{"formula": "V5Pd", "space_group": "C2/m", "share_of_atoms": 0.519, "formation_energy_eV_per_atom": -0.126, "structure_is_by_analogy": true}, {"formula": "V3Sn", "space_group": "Pm-3n", "share_of_atoms": 0.423, "formation_energy_eV_per_atom": -0.147, "structure_is_from": "the Materials Project"}, {"formula": "Pd2Sn", "space_group": "Pnma", "share_of_atoms": 0.058, "formation_energy_eV_per_atom": -0.528, "structure_is_from": "the Materials Project"}], "energy_above_that_mixture_meV_per_atom": 57}, "notes_on_the_results": {"notes": ["In its magnetic order, a distortion strains the crystal by up to 1.3% and shifts atoms by up to 0.03 Å, which is averaged out in the structure that is given."]}, "run_times": {"relaxation_and_ground_state": ["The learned potential PET-OMat, first guess at the structure, which DFT may not use (8 atoms): 11 s on 4 vCPUs (AMD EPYC).", "r²SCAN single point, 15 runs (8 atoms): from 7 s (5×5×5 k-mesh, spin-polarised) to 38 s (432 k-points, spin-polarised, light settings) on 4 vCPUs, summing to 4.9 min.", "r²SCAN single point, 5 runs (spin-polarised): from 9 s (16 atoms, 6×6×6 k-mesh, light settings) to 16 s (8 atoms, 432 k-points, light settings) on 16 vCPUs, summing to 60 s.", "r²SCAN relaxation, 3 runs (8 atoms, 432 k-points, spin-polarised): from 10 s to 26 s (both of those: 5 steps) on 16 vCPUs (AMD EPYC), summing to 46 s.", "r²SCAN single point with band energies (8 atoms, 686 k-points, bands at 342 k-points, spin-polarised): 26 s on 16 vCPUs (AMD EPYC).", "r²SCAN single point with density of states (8 atoms, 175 k-points, 1,400-point k-mesh for the density of states, spin-polarised): 14 s on 16 vCPUs (AMD EPYC).", "r²SCAN+SOC single point with density of states (8 atoms, 175 k-points, 1,400-point k-mesh for the density of states): 2.3 min on 16 vCPUs (AMD EPYC).", "Together these used 95 vCPU-minutes."]}}